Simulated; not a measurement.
{"material": "amorphous Nb₃₅Si₇Te₅₈ oxide", "nominal_atomic_percent": {"Nb": 11.02, "O": 68.5, "Si": 2.2, "Te": 18.27}, "how_its_cells_were_made": "The learned potential PET-MAD-S 1.6 cooled 6 melts of about 100 atoms (starting temperature 3200 to 3800 K) at 69 to 84 K/ps, with its pressure corrected to DFT's, to 45% of their starting temperature, and then to 300 K in a few ps. VASP, in r²SCAN+rVV10 without spin, then relaxed each glass's atoms and volume at 0 K. Springs kept the hot anions from pairing. So fast a quench leaves more disorder than a real glass has, and the composition may really crystallise or unmix.", "cell": "Number 2 of 6. One cell's values scatter about the glass's.", "atoms_in_the_cell": {"Nb": 10, "O": 67, "Si": 2, "Te": 19}, "structure": {"method": "A learned potential's quench, last relaxed in r²SCAN+rVV10 by our DFT code.", "cubic_cell_side_angstrom": 11.319, "positions_angstrom": {"Nb": [[1.1, 10.59, 9.54], [9.94, 2.49, 4.2], [2.54, 7.27, 8.95], [0.02, 1.03, 1.04], [6.87, 0.33, 3.83], [8.85, 9.57, 1.11], [1.91, 2.94, 5.94], [3.88, 4.95, 3.72], [0.56, 11.21, 4.03], [10.41, 4.45, 0.05]], "O": [[8.55, 4.39, 11.31], [2.58, 3.71, 4.26], [7.69, 11.08, 1.98], [4.54, 4.19, 2.12], [2.43, 11.18, 8.58], [10.86, 5.47, 1.63], [2.41, 3.67, 0.15], [3.2, 1.69, 6.3], [1.39, 0.62, 2.25], [10.01, 11.12, 0.61], [8.04, 1.7, 4.23], [5.76, 4.57, 7.3], [0.59, 1.82, 5.07], [9.96, 4.76, 7.8], [7.54, 6.05, 2.64], [7.32, 8.68, 0.45], [0.8, 2.9, 7.57], [9.19, 9.27, 7.08], [10.79, 11.14, 8.55], [10.39, 0.94, 3.09], [3.06, 9.41, 2.43], [6.29, 9.67, 9.44], [5.29, 0.93, 8.08], [3.91, 1.43, 10.92], [7.63, 7.9, 5.32], [7.01, 7.57, 8.07], [6.13, 9.92, 6.69], [9.65, 2.86, 5.96], [0.38, 9.56, 3.46], [3.08, 4.25, 6.93], [4.61, 10.06, 0.51], [5.99, 1.53, 2.35], [10.94, 3.4, 9.89], [2.54, 11.12, 4.41], [1.0, 8.72, 9.18], [6.54, 0.46, 10.86], [10.47, 10.84, 5.39], [0.92, 1.01, 10.68], [4.11, 6.18, 8.46], [9.79, 6.08, 4.14], [5.19, 10.49, 3.67], [5.22, 3.86, 4.71], [3.0, 8.17, 7.05], [0.48, 4.89, 5.66], [2.36, 6.39, 10.57], [5.27, 6.9, 1.15], [2.7, 5.79, 2.1], [7.9, 2.96, 9.02], [9.06, 8.89, 2.72], [6.2, 3.1, 0.07], [11.31, 3.68, 3.48], [10.21, 8.39, 0.22], [0.63, 7.69, 5.64], [5.14, 6.56, 3.88], [10.78, 6.02, 10.38], [5.77, 1.05, 5.39], [1.84, 10.07, 0.04], [10.72, 2.76, 1.06], [1.13, 6.21, 8.05], [3.6, 8.64, 9.83], [7.56, 5.11, 5.22], [4.25, 3.69, 9.28], [7.96, 10.36, 4.64], [8.27, 6.92, 10.13], [8.88, 9.65, 9.75], [2.83, 6.24, 4.87], [8.79, 3.82, 3.26]], "Si": [[8.39, 5.27, 3.8], [4.22, 4.66, 7.93]], "Te": [[0.2, 5.53, 3.42], [6.23, 7.45, 2.64], [2.78, 2.53, 9.95], [10.03, 7.68, 9.81], [4.56, 0.14, 6.57], [6.56, 7.88, 10.04], [10.3, 2.92, 8.07], [3.12, 8.78, 0.52], [7.06, 4.17, 10.08], [6.61, 3.57, 5.89], [2.44, 8.04, 5.28], [9.42, 9.2, 5.07], [3.61, 11.18, 2.82], [6.14, 8.06, 6.45], [4.94, 11.02, 10.07], [8.96, 10.73, 8.26], [11.04, 6.15, 6.81], [7.22, 1.57, 0.94], [3.69, 5.17, 0.61]]}}, "density": {"method": "The volume that VASP's r²SCAN+rVV10 gave after the learned potential's quench.", "known_error": "It was 4% from the measured density (root mean square) in 45 oxide glasses and dense films.", "g_per_cm3": 5.13}, "thermal_conductivity": {"method": "Calculated by the harmonic theory of Allen and Feldman, in r²SCAN+rVV10 without spin, by our plane-wave PAW DFT code. That relaxed the cell's atoms again at its volume, to 0.003 eV/Å, and found its force constants by perturbation theory, at 500 eV and Γ. They were interpolated to 4×4×4 wavevectors, with the long-ranged forces of the Born charges. A mode's diffusivity sums its couplings to the others by the heat flux, and we gave that sum's delta function a Gaussian's standard deviation of 1 meV, which is four spacings of the lower half of the modes. The modes have Bose–Einstein statistics, and the structure is frozen at every temperature. Anharmonicity, the long free paths of sound waves, any electrons' heat and a film's interfaces are left out.", "known_error": "It usually reads low, and it failed its check on films. For about 55 bulk oxide glasses at room temperature, it gave a median 0.8 of the measured value, and 0.65 to 1.1 for eight in ten. About a quarter of those were measured as diffusivities, which we multiplied by our own heat capacities. For 19 oxide and nitride films the median was 0.8 too, but that range was 0.5 to 1.6, and it predicted the changes between one laboratory's films no better than assuming none. In–Zn and In–Ga–Zn oxides read 0.45 to 0.75, and no oxide of Hf or Zr could be checked. Other temperatures are nearly unchecked, and the cold values can be much lower still, as Si₃N₄'s was at 100 K.", "at_300_k_w_per_m_k": 0.585, "along_x_y_and_z_at_300_k_w_per_m_k": [0.576, 0.508, 0.67], "by_temperature_w_per_m_k": {"100 K": 0.328, "150 K": 0.428, "200 K": 0.498, "250 K": 0.548, "300 K": 0.585, "400 K": 0.633, "500 K": 0.66, "600 K": 0.677}}, "dielectric_response": {"method": "Perturbation theory in r²SCAN+rVV10 by our DFT code, on a shifted 2×2×2 mesh, with the ions' part from the harmonic modes at Γ. One soft mode can dominate that part in a cell.", "known_error": "These weren't themselves checked against measurements. In 356 oxide cells both constants were a median 2% above those of a method in VASP, whose static constant erred by about 25% against measured oxides. That one was 1.6 to 1.8 times too high for five of nine films with much La or Zr, and only 0.4 to 0.6 of the four highest measured constants, those of Nb₂O₅, SrTa₂O₆, LaLuO₃ and a bismuth borate.", "electronic_dielectric_constant": 4.58, "static_dielectric_constant": 24.7, "mean_born_charges_e": {"Nb": 6.24, "O": -2.31, "Si": 3.94, "Te": 4.46}}, "run_times": ["r²SCAN+rVV10 relaxation, perturbation theory with a field and Allen–Feldman sums in our DFT code (98 atoms): 597 s on 16 vCPUs (AMD EPYC)."]}